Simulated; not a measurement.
{"fragment": "CCHO", "formula": "C2HO", "face": "Ru(0001)", "about": "Part of a network of reactions for the thermal atomic layer deposition of Ru on itself. The slab was cut from the crystal at rev-vdW-DF2's lattice (a = 2.711, c = 4.276 Å), and is 6.4 Å thick, with its lowest 50% of atoms held. In rev-vdW-DF2's tests of this slab with Cl, CO and an adatom, a finer k-mesh than the energies' moved an energy of adsorption by up to 0.01 eV (0.5%), a wider cell (where the site was the same) by 0.01 eV (0.6%), and more held layers by 0.07 eV (3.3%), where the percentages are of those energies' mean size.", "method": "Plane-wave PAW DFT. rev-vdW-DF2 made the structures and vibrations, from starts that learned potentials proposed, and r²SCAN+rVV10, optB88-vdW and RPBE are single points on those structures. optB88-vdW is close kin to rev-vdW-DF2, so their agreement shows little, and RPBE has no dispersion, so it binds large fragments too weakly. A star marks what is adsorbed. Each fragment is alone in its cell on a clean face, where a film that grows is crowded and rough. Energies are electronic, with no zero-point energy unless they say so. The slab is Ru64, with its lowest 32 atoms held, in a cell of 1.02 nm² by 22.5 Å, with a dipole correction. Its k-mesh is 2×2 shifted for structures and 3×3 shifted for energies, which are extrapolated from a Gaussian smearing of 0.2 eV. Each energy had a search for lower electronic states. rev-vdW-DF2's also tested for a magnet, and the other methods have spin only where it found one. Free molecules and solids were relaxed in rev-vdW-DF2 too, in cells and meshes of their own, and each method has one cutoff for them and the slab. Atoms count as bonded within 1.22 times the sum of their covalent radii plus 0.1 Å, and hollows of different stacking aren't told apart. Wavenumbers are with the slab held still, so by the reduced mass the stretch of a bond to one of its atoms is too low, by up to about half where that atom is much the lighter.", "search": "The learned potential PET-MAD relaxed 112 starts, which were made by docking it at random sites. It then tried 64 changes to the lowest. Another learned potential relaxed 144 more starts. DFT relaxed 5 of the proposed structures.", "known_errors": ["Against 9 binding energies of H, O and small molecules on Ru, Rh and Ir, derived from measurements, the mean absolute error was 0.33 eV (29% of the mean size) in rev-vdW-DF2, 0.49 (43%) in r²SCAN+rVV10, 0.33 (29%) in optB88-vdW and 0.29 (25%) in RPBE. In rev-vdW-DF2, all of them were too strong. RPBE's error is mostly that of NH₃ and two alkanes, which it binds too weakly or not at all. In rev-vdW-DF2, 7 differences between them of over 0.2 eV (0.61 on average) were 25% off, and 100% had the right sign. So rev-vdW-DF2 missed our pass mark (0.2 eV and 25%, with differences under 50% off and 85% right in sign). Trends between faces are barely tested. No measured case had a halogen, a precursor or a large ligand, or was on Mo or a compound.", "A random 75 early fragments were searched again, about three times as hard and from another seed. In rev-vdW-DF2 that found a state over 0.1 eV lower (3% of a mean formation energy) in 6 of them, by at most 0.8 eV. The larger ones among them had had about 50 to 65 starts on PET-MAD, where later ones have 112."], "first_starts_that_became_something_else_on_PET-MAD": {"CHCO*": 2}, "formation_energy_eV": {"reaction": "2 CH4(g) + H2O(g) → CCHO* + 4.5 H2(g)", "rev-vdW-DF2": 2.3, "r²SCAN+rVV10": 2.54, "optB88-vdW": 2.31, "RPBE": 3.33, "range": "1.03 eV, 39% of their mean size (0.24 eV without RPBE)", "signs": "agree"}, "in_rev-vdW-DF2": {"bonded": "C to 3 Ru; C to 1 Ru; O to 1 Ru", "bonds_to_the_slab_Å": {"C1–Ru(s)": [2.0, 2.03, 2.07], "C2–Ru(s)": [2.27], "O4–Ru(s)": [2.08]}, "own_bonds_Å": {"C1–C2": 1.45, "C2–H3": 1.1, "C2–O4": 1.33}, "bader_charge_e": -0.89, "bader_charges_e": {"C1": -0.54, "C2": 0.57, "H3": 0.08, "O4": -1.0}, "work_function_eV": {"clean": 5.3, "with_it": 5.25}, "d_band_centre_of_the_bonded_atoms_when_clean_eV": -1.46, "largest_move_of_a_slab_atom_Å": 0.13, "wavenumbers_cm-1": "130 217 256 343 435 482 637 797 1079 1096 1271 2996", "poses_and_their_eV_above_it_on_the_structures_mesh": [["C to 3 Ru; C to 1 Ru; O to 1 Ru", 0.0], ["C to 3 Ru; C to 1 Ru; O to 2 Ru", 0.06], ["C to 3 Ru; O to 1 Ru", 0.15], ["C to 3 Ru; C to 1 Ru; O to 1 Ru", 0.21], ["C to 3 Ru", 0.27]], "structure_Å": "C1 0.00 0.00 1.24; C2 -0.51 1.06 2.08; H3 0.07 1.44 2.93; O4 -1.79 1.43 2.04; Ru(s) -1.33 -0.87 0.02; Ru(s) 0.14 1.65 -0.01; Ru(s) 1.50 -0.79 0.12; Ru(s) -2.56 1.55 0.11"}, "run_times": ["a search for a fragment's poses with the learned potential PET-MAD (68 atoms): 228 s on 16 vCPUs (AMD EPYC).", "relaxations with a learned potential, and not DFT (68 atoms): 17 s on one shared H100.", "rev-vdW-DF2 relaxation of a slab, 6 runs (64 to 68 atoms): 29 to 97 s each on 16 vCPUs (AMD EPYC, Intel Xeon).", "rev-vdW-DF2 single point on a slab, with a search for lower electronic states, 4 runs (64 to 68 atoms): 16 to 342 s each on 16 vCPUs (AMD EPYC).", "r²SCAN+rVV10 single point on a slab, with a search for lower electronic states, 2 runs (64 to 68 atoms): 130 to 165 s each on 16 vCPUs (AMD EPYC).", "optB88-vdW single point on a slab, with a search for lower electronic states, 2 runs (64 to 68 atoms): 32 to 88 s each on 16 vCPUs (AMD EPYC).", "RPBE single point on a slab, with a search for lower electronic states, 2 runs (64 to 68 atoms): 24 to 61 s each on 16 vCPUs (AMD EPYC).", "rev-vdW-DF2 force constants of an adsorbate by finite differences in the DFT code (68 atoms): 507 s on 16 vCPUs (AMD EPYC)."]}